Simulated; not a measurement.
{"formula": "YInGe", "space_group": "Cmcm", "property": "Bader charges", "method": {"name": "r²SCAN, with Bader's analysis of the density", "program": "our DFT code", "known_error": "In our tests on over 100 crystals, our DFT code's and VASP's mean charges of an element differed by 0.01 e in the median, and by about 0.3 e at most, in perchlorates, where our DFT code's match a calculation with all the electrons."}, "notes": ["A Bader charge is not an oxidation state: in a salt it's usually smaller, and in an alloy it also counts how the atoms share the space.", "Our own script averages the atoms' charges, and gives any maximum of the density on a bond between two like atoms of a non-metal or metalloid to those atoms.", "Electrons between the atoms, as in an electride, count as an atom's unless the density has a maximum there."], "structure": {"cell": {"a": 4.347, "b": 10.574, "c": 6.001}, "sites": [["Y", "4c", 0, 0.3155, 0.25], ["In", "4a", 0, 0, 0], ["Ge", "4c", 0, 0.6229, 0.25]], "relaxed_in": "r²SCAN", "starting_structure": "a calculated one from the Alexandria database"}, "values": {"mean_charges_e": {"Y": 1.6, "In": -0.21, "Ge": -1.39}, "mean_basin_volumes_Å3": {"Y": 16.9, "In": 24.3, "Ge": 27.8}}, "ground_state": {"method": "r²SCAN", "program": "our DFT code", "energy_above_hull_meV_per_atom": 62, "magnetic_order": "none"}, "run_times": {"this_property": ["Our DFT code, r²SCAN single point with Bader charges (6 atoms, 600 k-points): 29 s on 4 vCPUs (AMD EPYC)."]}}